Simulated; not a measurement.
{"material": "amorphous C₇₆H₂₄ at 2.646 g/cm³", "nominal_atomic_percent": {"C": 76.0, "H": 24.0}, "how_its_cells_were_made": "Learned potentials (NEPs) cooled 6 melts of about 118 atoms (starting temperature 4000 K) at 8.8 to 560 K/ps, at the stated density. Of several coolings of each, the amorphous one of lowest energy was annealed by the learned potential PET-MAD. The amorphous ones were 6 from NEP89. VASP, in r²SCAN+rVV10 without spin, then relaxed each glass's atoms at 0 K. Springs hindered gas molecules from forming while it was hot. The density is an input. So fast a quench leaves far more dangling bonds than a real film has, and the composition may really crystallise or unmix.", "cell": "Number 2 of 6. One cell's values scatter about the glass's.", "atoms_in_the_cell": {"C": 89, "H": 28}, "structure": {"method": "A learned potential's quench, last relaxed in r²SCAN+rVV10 by our DFT code.", "cubic_cell_side_angstrom": 8.83, "positions_angstrom": {"C": [[2.08, 1.75, 6.72], [6.9, 5.06, 5.2], [1.66, 0.88, 3.33], [5.96, 7.98, 3.16], [1.57, 2.95, 1.44], [6.25, 3.67, 2.97], [7.13, 8.76, 3.47], [8.0, 0.87, 7.59], [3.77, 6.41, 3.02], [3.53, 0.32, 8.44], [6.24, 1.57, 1.91], [0.77, 4.0, 1.07], [0.05, 4.64, 2.0], [7.6, 3.39, 3.69], [7.83, 7.1, 5.91], [8.44, 8.41, 7.84], [7.81, 1.45, 6.24], [5.74, 4.99, 3.19], [1.1, 6.52, 7.18], [4.88, 8.48, 2.4], [8.75, 4.28, 3.41], [8.64, 0.6, 5.23], [7.84, 3.59, 7.49], [3.72, 4.1, 4.41], [7.04, 0.9, 0.9], [2.31, 7.16, 7.83], [7.81, 6.54, 2.88], [5.42, 7.94, 7.56], [4.62, 8.23, 8.63], [2.33, 3.14, 2.6], [3.65, 8.37, 4.56], [2.86, 1.83, 2.96], [8.18, 2.08, 3.27], [3.03, 2.22, 5.87], [2.31, 4.43, 6.42], [2.61, 5.26, 0.43], [1.51, 7.65, 4.83], [0.32, 5.68, 8.15], [3.8, 7.55, 2.01], [4.93, 3.66, 6.57], [7.49, 8.45, 1.15], [1.7, 1.87, 0.39], [1.8, 6.31, 4.8], [6.57, 7.88, 5.54], [5.81, 7.11, 4.34], [5.25, 6.0, 0.98], [3.63, 1.43, 1.73], [5.85, 3.99, 5.39], [7.67, 8.4, 4.76], [1.71, 5.6, 6.05], [8.09, 2.95, 6.16], [0.87, 8.52, 5.86], [1.85, 0.36, 6.69], [6.94, 1.31, 3.22], [7.29, 1.54, 8.56], [7.27, 7.81, 2.41], [7.25, 3.58, 5.12], [2.99, 6.55, 8.8], [8.08, 5.05, 7.3], [6.64, 2.82, 8.17], [6.63, 5.89, 3.92], [3.41, 3.57, 5.8], [8.2, 7.78, 0.2], [7.64, 5.7, 6.19], [2.35, 5.73, 3.42], [8.33, 5.86, 1.68], [5.85, 8.71, 6.51], [2.25, 8.43, 3.88], [6.12, 1.32, 6.24], [6.13, 3.03, 1.69], [1.78, 2.47, 7.85], [0.47, 1.49, 4.14], [2.64, 4.23, 3.42], [4.71, 5.43, 2.28], [5.53, 2.38, 7.2], [6.13, 3.61, 0.48], [2.09, 3.88, 7.76], [2.61, 8.52, 7.53], [4.62, 4.66, 7.72], [0.13, 7.61, 6.73], [5.68, 4.94, 8.8], [4.23, 7.07, 0.63], [4.3, 6.99, 4.38], [1.27, 4.71, 8.72], [3.42, 4.17, 8.52], [5.17, 3.91, 4.07], [4.93, 0.88, 1.92], [8.56, 6.45, 0.46], [2.98, 1.16, 0.57]], "H": [[3.62, 1.48, 5.36], [0.77, 3.74, 3.78], [5.74, 1.55, 5.25], [1.22, 0.58, 2.37], [2.67, 5.18, 1.49], [6.26, 1.68, 3.96], [0.31, 3.13, 5.93], [3.57, 1.9, 3.76], [1.62, 6.04, 2.68], [4.77, 1.89, 7.8], [8.78, 5.16, 4.03], [5.83, 6.94, 7.52], [3.56, 8.52, 5.62], [4.31, 0.32, 4.2], [6.15, 6.56, 1.18], [6.53, 5.38, 8.29], [2.89, 8.08, 1.78], [8.56, 2.19, 2.26], [3.72, 3.37, 0.35], [3.83, 5.1, 4.75], [0.85, 1.18, 0.45], [8.64, 3.27, 8.15], [0.94, 2.29, 4.7], [2.26, 7.8, 3.04], [4.36, 5.61, 7.24], [4.0, 6.43, 5.26], [8.66, 6.75, 3.52], [4.17, 4.53, 2.04]]}}, "density": {"method": "It's an input.", "g_per_cm3": 2.65}, "pressure": {"method": "The static pressure at that density, in r²SCAN+rVV10 by our DFT code.", "known_error": "It was within 1.5 GPa of VASP's in 19 films. It depends on the quench, and isn't a prediction of a deposited film's stress.", "caution": "Some of these results are doubtful; see the notes after them.", "gpa": 23.4, "notes_on_the_results": {"caution": ["At this density the quenched network is strongly compressed, so the values below aren't those of a film that is free of stress."]}}, "thermal_conductivity": {"method": "Calculated by the harmonic theory of Allen and Feldman, in r²SCAN+rVV10 without spin, by our plane-wave PAW DFT code. That relaxed the cell's atoms again at its volume, to 0.003 eV/Å, and found its force constants by perturbation theory, at 500 eV and the k-point (¼, ¼, ¼). They were interpolated to 4×4×4 wavevectors. The long-ranged forces of the Born charges are left out in this cell, where the filled and empty levels at that k-point, which may be a defect's, lie within 0.5 eV, and the levels there are smeared by 0.05 eV. A mode's diffusivity sums its couplings to the others by the heat flux, and we gave that sum's delta function a Gaussian's standard deviation of 3 meV, which is four spacings of the lower half of the modes. The modes have Bose–Einstein statistics, and the structure is frozen at every temperature. Anharmonicity, the long free paths of sound waves, any electrons' heat and a film's interfaces are left out.", "known_error": "It failed its check, and can read far too low. For 17 films of silicon nitride, silicon and carbon at room temperature, it gave a median 0.7 of the measured value, and 0.4 to 1.0 for eight in ten. It told them apart no better than one constant does. Hydrogenated silicon came out at a third of the measured value, and a bulk diamond-like carbon at under a tenth. Three carbon films read 0.8 to 1.5 at room temperature, and 0.4 to 0.9 at 100 K.", "cautions": ["Some of these results are doubtful; see the notes after them."], "at_300_k_w_per_m_k": 1.86, "along_x_y_and_z_at_300_k_w_per_m_k": [1.31, 2.36, 1.91], "by_temperature_w_per_m_k": {"100 K": 0.44, "150 K": 0.825, "200 K": 1.21, "250 K": 1.56, "300 K": 1.86, "400 K": 2.32, "500 K": 2.64, "600 K": 2.86}, "notes_on_the_results": {"cautions": ["In this cell, halving or doubling the Gaussian changes the value at 300 K by 12%.", "In this cell, halving or doubling the Gaussian changes the value at 100 K by 35%."]}}, "run_times": ["r²SCAN+rVV10 relaxation, perturbation theory and Allen–Feldman sums in our DFT code (117 atoms): 359 s on 16 vCPUs (AMD EPYC)."]}